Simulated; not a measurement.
{"material": "amorphous SiO₂/largely crystalline HfO₂ with an oxide layer of 75% Ga and 25% Mo", "family": "dipole layers between amorphous silica and largely crystalline hafnia", "design": {"dopant": "Mo", "codopant": "Ga", "share": 75}, "added_cations_1e14_per_cm2": {"Ga": 5.44, "Mo": 1.81}, "method": "Learned potentials made this structure. NEP89 quenched the two films, and PET-MAD relaxed them, and then, with every mass set to 25 u, melted the middle of the stack at 5000 K, held it at 3200 K for 4.5 ps, cooled it to 1400 K in 9 ps and then to 100 K, and relaxed it. r²SCAN at 500 eV (PAW, Γ point, dipole correction) then relaxed it for up to 12 steps, towards 0.12 eV/Å. Atoms tagged 0 stayed where the potentials put them, and those tagged 2 moved as one body. The undoped stacks' and crystalline oxides' values were calculated beforehand in the DFT code, with the same PAW files. A threshold shift is the vacuum step of a blank, which is the same stack with a layer of HfO₂, less this stack's.", "check_against_measurements": "This method missed its check: for six elements, differences between mean shifts were 0.32 V off, where 0.25 was allowed and predicting no change gives 0.44. That supports a large change's direction, and not its size. The other quantities are unchecked. No measured shift was compared for Ga. No measured shift was compared for Mo.", "limits": "There is no silicon channel, gate metal or fixed charge, and the layer was put at the interface by hand. The potentials have no explicit long-range electrostatics. PET-MAD's energies favour large dipoles more than r²SCAN's do, so it probably exaggerates differences between layers. The slab's free faces can set its gap. The melt's height is fixed by an assumed volume for each oxide, which the added thickness mostly repeats.", "note": "This is one small glass. Its step scatters from glass to glass by 0.6 to 1.2 V, depending on the layer, so only the mean of many is a prediction. A state's shares are as the DFT code divides it among the atoms, and another division would give other shares.", "zero_of_the_shifts": "The blank only adds HfO₂ to HfO₂, which should shift nothing, yet its vacuum step lies 0.26 ± 0.05 V from that of the stack with no layer, for an unknown cause. So the zero of these shifts is unsure by about that much, and those from the blank were mostly more negative than the measured ones.", "threshold_shift_of_all_cells_V": {"mean": 0.204, "standard_error": 0.068, "cells": 126, "mean_from_the_stack_with_no_layer": 0.467}, "r2SCAN": {"vacuum_step_hafnia_less_silica_eV": -2.232, "slab_gap_eV": 2.636, "highest_filled_state_shares": {"O": 0.96, "Si": 0.03, "Hf": 0.0, "Ga": 0.0, "Mo": 0.0}, "lowest_empty_state_shares": {"O": 0.37, "Si": 0.01, "Hf": 0.02, "Ga": 0.03, "Mo": 0.56}, "threshold_shift_V": 0.609, "largest_force_left_eV_per_angstrom": 0.048, "dopants": {"Ga": {"effective_coordination_number": 4.26, "oxygen_bond_angstrom": 1.885, "share_of_its_oxygens_on_Si": 0.3, "share_of_its_oxygens_on_Hf": 0.5}, "Mo": {"effective_coordination_number": 4.32, "oxygen_bond_angstrom": 1.824, "share_of_its_oxygens_on_Si": 0.22, "share_of_its_oxygens_on_Hf": 0.44}}, "Si_O_Si_bridges": 44, "oxygens_on_one_Si": 8, "O_O_bonds": 0}, "structure_from_the_learned_potentials": {"cell_angstrom": [10.5, 10.5, 29.0], "elements": "O Si O Si O O O Si Si Si Si O O O O O O O Si O O O O O O O O Si Si O O O Si Si Si Si O O O O O Si O Si Si O O Si O O O Si Si Si O O Si O O O O O O O O O O Si Si O O Si O O O O Hf O Hf O Hf O O O O O O O Hf O O O O Hf O Hf Hf Hf Hf Hf O O O O O O O O Hf Hf O O O O O O O O Hf Hf O O Hf O Hf O O Hf O Hf O Hf O O Hf O Hf O Hf Hf O Hf O O O Ga O O O Ga Ga Ga Ga O Mo O O Ga O Mo O O O O O O O", "tags": "11100011011101111000110011011101001011001111000111100000000100000100000112211211111112122112122122112222121111211122211212222222211211212212112211111111111111111111111", "positions_angstrom": [[8.942, 6.333, 11.857], [5.077, 3.372, 13.481], [6.796, 2.43, 9.984], [8.991, 2.382, 6.306], [5.299, 9.043, 7.205], [9.316, 6.219, 5.22], [3.76, 5.864, 14.42], [9.539, 1.56, 10.895], [4.609, 7.704, 7.788], [0.25, 4.204, 10.037], [7.048, 2.726, 11.56], [1.68, 9.643, 9.128], [9.418, 9.768, 7.567], [10.09, 2.732, 9.919], [7.165, 5.712, 9.907], [3.664, 6.724, 11.956], [4.002, 5.323, 9.69], [3.86, 3.095, 8.093], [1.38, 1.75, 6.665], [6.755, 5.609, 5.212], [2.203, 0.818, 13.441], [4.523, 7.768, 9.423], [10.026, 8.776, 5.219], [5.055, 3.831, 5.953], [7.24, 4.272, 11.878], [8.732, 0.676, 9.795], [8.08, 2.36, 7.66], [3.602, 6.77, 10.338], [10.08, 5.494, 12.661], [0.898, 6.212, 13.241], [10.437, 7.407, 7.417], [8.439, 2.023, 12.0], [5.292, 5.45, 5.886], [2.692, 6.386, 6.237], [2.465, 0.541, 9.213], [8.342, 5.941, 8.845], [6.421, 6.756, 12.324], [9.775, 5.33, 9.4], [0.071, 2.704, 6.578], [8.96, 0.892, 5.601], [1.763, 4.137, 9.485], [1.678, 0.386, 11.994], [0.251, 4.405, 11.652], [1.279, 8.589, 10.284], [9.948, 10.167, 6.069], [8.339, 5.241, 7.405], [8.464, 3.611, 5.387], [7.594, 1.461, 8.93], [1.667, 9.259, 11.723], [7.166, 2.558, 15.79], [5.86, 2.252, 12.566], [4.161, 2.634, 6.571], [5.199, 0.071, 7.72], [8.218, 5.172, 5.786], [0.951, 0.298, 6.066], [2.693, 2.35, 5.899], [10.4, 7.28, 5.786], [2.547, 5.174, 7.33], [3.906, 0.121, 8.698], [10.215, 8.424, 9.919], [8.208, 7.57, 8.686], [5.4, 6.366, 7.253], [3.919, 6.022, 5.202], [6.625, 0.3, 8.427], [1.715, 1.569, 8.228], [2.518, 1.06, 10.751], [4.995, 1.237, 6.594], [9.597, 8.398, 8.417], [3.162, 4.442, 8.658], [3.12, 7.67, 7.131], [1.366, 6.71, 5.385], [7.414, 5.827, 11.516], [2.828, 6.158, 20.0], [1.814, 9.715, 23.793], [1.816, 6.217, 23.798], [8.16, 2.925, 19.752], [4.098, 4.525, 19.555], [1.813, 2.714, 23.794], [6.62, 9.776, 18.413], [0.095, 6.215, 20.134], [3.907, 0.957, 19.658], [5.12, 6.753, 16.656], [6.407, 10.017, 16.3], [5.386, 6.393, 19.797], [2.499, 0.702, 18.16], [4.22, 4.467, 21.784], [6.254, 4.297, 14.213], [9.469, 4.472, 21.783], [2.965, 7.966, 23.369], [5.383, 9.844, 20.095], [0.088, 9.724, 20.193], [9.473, 7.965, 21.784], [2.793, 9.696, 20.081], [2.962, 0.965, 23.366], [6.74, 0.968, 21.98], [1.401, 6.204, 18.435], [0.379, 9.715, 22.264], [5.63, 6.216, 22.268], [3.891, 7.994, 19.675], [9.073, 7.816, 19.582], [9.466, 0.971, 21.781], [1.494, 4.467, 21.979], [9.506, 9.719, 23.732], [9.504, 2.719, 23.734], [8.212, 5.869, 19.247], [9.507, 6.217, 23.74], [7.649, 5.394, 16.351], [5.261, 8.315, 14.387], [1.279, 9.614, 18.638], [9.501, 4.402, 19.727], [6.744, 4.468, 21.978], [2.873, 2.838, 19.497], [0.149, 2.564, 20.114], [4.77, 8.881, 17.918], [4.216, 0.966, 21.784], [7.067, 6.216, 23.797], [4.257, 9.718, 23.742], [1.742, 2.622, 16.29], [5.597, 1.291, 16.071], [8.211, 0.967, 23.366], [10.469, 0.799, 18.142], [4.257, 6.214, 23.737], [8.216, 7.966, 23.368], [1.499, 7.966, 21.978], [2.962, 4.464, 23.368], [7.063, 2.719, 23.795], [6.747, 7.965, 21.98], [5.626, 2.718, 22.268], [7.065, 9.715, 23.794], [9.155, 0.961, 19.68], [7.572, 1.083, 18.316], [5.627, 9.716, 22.269], [3.214, 5.095, 17.81], [9.56, 3.548, 15.935], [0.377, 2.717, 22.265], [0.402, 4.324, 18.249], [8.214, 4.467, 23.367], [1.491, 0.966, 21.977], [1.305, 2.376, 18.25], [0.379, 6.218, 22.268], [5.296, 2.63, 20.208], [6.495, 6.16, 17.986], [4.222, 7.972, 21.787], [4.253, 2.716, 23.736], [4.382, 2.479, 14.733], [0.8, 4.218, 15.703], [5.121, 1.375, 17.976], [1.635, 3.793, 14.081], [2.995, 8.069, 15.844], [6.57, 2.616, 18.843], [4.948, 6.815, 13.314], [2.48, 2.206, 14.561], [2.505, 5.22, 13.151], [10.457, 7.947, 18.19], [7.971, 4.13, 15.195], [1.408, 5.848, 16.302], [3.982, 0.032, 15.652], [3.36, 6.083, 16.192], [2.038, 7.17, 10.084], [4.54, 8.84, 15.946], [5.821, 4.229, 18.266], [9.08, 4.822, 13.846], [2.425, 7.952, 18.27], [3.914, 4.044, 12.615], [7.464, 7.964, 18.157], [8.144, 9.656, 19.837], [0.135, 0.81, 11.764]]}, "structure_after_r2SCAN": {"cell_angstrom": [10.5, 10.5, 29.0], "elements": "O Si O Si O O O Si Si Si Si O O O O O O O Si O O O O O O O O Si Si O O O Si Si Si Si O O O O O Si O Si Si O O Si O O O Si Si Si O O Si O O O O O O O O O O Si Si O O Si O O O O Hf O Hf O Hf O O O O O O O Hf O O O O Hf O Hf Hf Hf Hf Hf O O O O O O O O Hf Hf O O O O O O O O Hf Hf O O Hf O Hf O O Hf O Hf O Hf O O Hf O Hf O Hf Hf O Hf O O O Ga O O O Ga Ga Ga Ga O Mo O O Ga O Mo O O O O O O O", "tags": "11100011011101111000110011011101001011001111000111100000000100000100000112211211111112122112122122112222121111211122211212222222211211212212112211111111111111111111111", "positions_angstrom": [[8.976, 6.36, 11.85], [5.119, 3.393, 13.504], [6.82, 2.423, 9.993], [8.991, 2.382, 6.306], [5.299, 9.043, 7.205], [9.316, 6.219, 5.22], [3.785, 5.875, 14.444], [9.551, 1.547, 10.894], [4.609, 7.704, 7.788], [0.256, 4.211, 10.042], [7.083, 2.72, 11.564], [1.684, 9.643, 9.135], [9.418, 9.768, 7.567], [10.09, 2.742, 9.945], [7.173, 5.704, 9.914], [3.703, 6.724, 11.963], [4.0, 5.323, 9.693], [3.86, 3.095, 8.093], [1.38, 1.75, 6.665], [6.755, 5.609, 5.212], [2.234, 0.844, 13.425], [4.528, 7.767, 9.425], [10.026, 8.776, 5.219], [5.055, 3.831, 5.953], [7.342, 4.259, 11.882], [8.753, 0.674, 9.782], [8.08, 2.36, 7.66], [3.614, 6.771, 10.343], [10.114, 5.528, 12.654], [0.934, 6.234, 13.242], [10.437, 7.407, 7.417], [8.45, 1.981, 12.01], [5.292, 5.45, 5.886], [2.692, 6.386, 6.237], [2.468, 0.543, 9.208], [8.342, 5.941, 8.845], [6.456, 6.722, 12.335], [9.775, 5.333, 9.408], [0.071, 2.704, 6.578], [8.96, 0.892, 5.601], [1.763, 4.14, 9.484], [1.699, 0.39, 11.986], [0.272, 4.424, 11.66], [1.284, 8.59, 10.288], [9.948, 10.167, 6.069], [8.339, 5.241, 7.405], [8.464, 3.611, 5.387], [7.604, 1.454, 8.926], [1.675, 9.264, 11.725], [7.258, 2.502, 15.71], [5.89, 2.281, 12.578], [4.161, 2.634, 6.571], [5.199, 0.071, 7.72], [8.218, 5.172, 5.786], [0.951, 0.298, 6.066], [2.693, 2.35, 5.899], [10.4, 7.28, 5.786], [2.547, 5.174, 7.33], [3.906, 0.121, 8.698], [10.222, 8.421, 9.918], [8.208, 7.57, 8.686], [5.4, 6.366, 7.253], [3.919, 6.022, 5.202], [6.625, 0.3, 8.427], [1.715, 1.569, 8.228], [2.534, 1.063, 10.745], [4.995, 1.237, 6.594], [9.597, 8.398, 8.417], [3.162, 4.442, 8.658], [3.12, 7.67, 7.131], [1.366, 6.71, 5.385], [7.459, 5.819, 11.513], [2.918, 6.049, 20.008], [1.895, 9.61, 23.796], [1.896, 6.112, 23.801], [8.254, 2.831, 19.759], [4.194, 4.421, 19.554], [1.894, 2.609, 23.797], [6.72, 9.696, 18.393], [0.185, 6.107, 20.143], [4.015, 0.854, 19.65], [5.16, 6.678, 16.745], [6.489, 9.974, 16.304], [5.474, 6.294, 19.814], [2.602, 0.612, 18.163], [4.3, 4.362, 21.787], [6.293, 4.323, 14.231], [9.55, 4.367, 21.786], [3.046, 7.86, 23.372], [5.489, 9.747, 20.094], [0.19, 9.623, 20.194], [9.554, 7.859, 21.788], [2.892, 9.59, 20.076], [3.042, 0.86, 23.37], [6.821, 0.862, 21.984], [1.489, 6.112, 18.458], [0.46, 9.61, 22.267], [5.711, 6.111, 22.272], [3.995, 7.89, 19.671], [9.16, 7.725, 19.585], [9.547, 0.866, 21.784], [1.575, 4.362, 21.982], [9.586, 9.614, 23.735], [9.584, 2.614, 23.737], [8.296, 5.781, 19.274], [9.588, 6.111, 23.743], [7.723, 5.347, 16.362], [5.362, 8.217, 14.443], [1.387, 9.517, 18.639], [9.584, 4.311, 19.727], [6.825, 4.363, 21.981], [2.974, 2.732, 19.519], [0.245, 2.477, 20.118], [4.83, 8.868, 17.913], [4.296, 0.861, 21.787], [7.147, 6.111, 23.8], [4.337, 9.612, 23.745], [1.813, 2.566, 16.299], [5.69, 1.25, 16.039], [8.292, 0.862, 23.369], [10.577, 0.71, 18.155], [4.337, 6.109, 23.74], [8.296, 7.861, 23.371], [1.58, 7.861, 21.981], [3.043, 4.359, 23.371], [7.144, 2.613, 23.798], [6.827, 7.86, 21.983], [5.707, 2.613, 22.271], [7.146, 9.61, 23.798], [9.258, 0.868, 19.676], [7.681, 0.997, 18.316], [5.708, 9.61, 22.272], [3.292, 4.965, 17.822], [9.629, 3.528, 15.897], [0.457, 2.612, 22.268], [0.474, 4.226, 18.234], [8.294, 4.362, 23.37], [1.571, 0.861, 21.98], [1.414, 2.285, 18.264], [0.459, 6.112, 22.271], [5.403, 2.515, 20.211], [6.593, 6.071, 17.985], [4.302, 7.867, 21.79], [4.334, 2.611, 23.739], [4.439, 2.493, 14.759], [0.872, 4.174, 15.76], [5.22, 1.321, 17.952], [1.685, 3.808, 14.119], [3.067, 8.069, 15.871], [6.668, 2.522, 18.836], [4.988, 6.769, 13.32], [2.544, 2.212, 14.549], [2.531, 5.24, 13.175], [10.551, 7.847, 18.211], [8.039, 4.104, 15.169], [1.499, 5.807, 16.341], [4.095, 0.012, 15.571], [3.447, 6.026, 16.233], [2.049, 7.173, 10.106], [4.612, 8.824, 15.948], [5.928, 4.144, 18.291], [9.102, 4.873, 13.846], [2.532, 7.84, 18.278], [3.948, 4.062, 12.648], [7.55, 7.876, 18.162], [8.246, 9.569, 19.825], [0.156, 0.811, 11.76]]}, "run_times": ["melt and quench of 2 cells with the learned potential PET-MAD, 64 runs (167 atoms): 2,276 to 6,122 s each on 4 vCPUs (AMD EPYC, Intel Xeon).", "r²SCAN relaxation, 128 runs (167 atoms): 87 to 890 s each on 16 vCPUs (AMD EPYC, Intel Xeon).", "HSE06 single point, 4 runs (167 atoms): 673 to 1,024 s each on 16 vCPUs (AMD EPYC, Intel Xeon)."]}